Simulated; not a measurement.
{"formula": "La2AlP3", "space_group": "C2/c", "property": "Bader charges", "method": {"name": "r²SCAN, with Bader's analysis of the density", "program": "our DFT code", "known_error": "In our tests on over 100 crystals, our DFT code's and VASP's mean charges of an element differed by 0.01 e in the median, and by about 0.3 e at most, in perchlorates, where our DFT code's match a calculation with all the electrons."}, "notes": ["Sites are numbered by element in the order of the structure's list, and are given only where an element's atoms differ by 0.05 e or more.", "A Bader charge is not an oxidation state: in a salt it's usually smaller, and in an alloy it also counts how the atoms share the space.", "Our own script averages the atoms' charges, and gives any maximum of the density on a bond between two like atoms of a non-metal or metalloid to those atoms."], "structure": {"cell": {"a": 6.441, "b": 12.911, "c": 14.133, "beta": 94.57}, "sites": [["La", "8f", 0.2312, 0.21, 0.342], ["La", "8f", 0.2459, 0.1008, 0.9276], ["Al", "8f", 0.2261, 0.4967, 0.8433], ["P", "4e", 0, 0.0167, 0.25], ["P", "4e", 0, 0.3964, 0.25], ["P", "8f", 0.1908, 0.3165, 0.8694], ["P", "8f", 0.2335, 0.1029, 0.5234]], "relaxed_in": "r²SCAN", "starting_structure": "a calculated one from the Alexandria database"}, "values": {"mean_charges_e": {"La": 1.74, "Al": 2.17, "P": -1.88}, "charges_of_unlike_sites_e": {"P1": -2.0, "P2": -2.0, "P3": -1.81, "P4": -1.84}, "mean_basin_volumes_Å3": {"La": 22.5, "Al": 6.0, "P": 31.8}}, "ground_state": {"method": "r²SCAN", "program": "our DFT code", "energy_above_hull_meV_per_atom": 95, "magnetic_order": "none"}, "notes_on_the_results": {"notes": ["The remaining notes are on the crystal's structure and ground state.", "At its size, the gap in r²SCAN is typically 20 to 40% too narrow, by our tests, and can be under half the real one."]}, "run_times": {"this_property": ["Our DFT code, r²SCAN single point with Bader charges (24 atoms, 75 k-points): 22 s on 16 vCPUs (AMD EPYC)."]}}